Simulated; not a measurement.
{"formula": "AuSbTe", "space_group": "C2/c", "property": "surface energy and band edges", "of": {"face": "(0 1 0)", "termination": "AuSb, with Te at 0.32 Å beneath it as cut"}, "method": {"name": "r²SCAN+rVV10 on a slab, with HSE06 for the band edges that are marked so", "program": "dft", "known_error": "In our tests on ten faces, ionisation energies were on average 0.4 eV off in HSE06 and 0.8 in r²SCAN, and up to 1.1 and 1.7 too low (MgO), and seven faces' affinities 0.3 and 0.4 eV off on average, and up to 0.9 and 1.2; the surface energy is untested."}, "notes": ["The cut breaks 5.5 Au–Sb (3.12 Å) and 2.8 Au–Te (2.80 Å) bonds per nm², besides 5.5 Sb–Te (3.67 Å) and 2.8 Au–Te (3.30 Å) contacts, for the two new faces together.", "The slab is bare and stoichiometric. A learned potential (PET-OMat) chose its cut and starting positions, from which r²SCAN+rVV10 relaxed it, with its middle held. A reconstruction may have been missed.", "The values leave out spin–orbit coupling.", "The remaining notes are on the crystal's structure and ground state.", "Without spin–orbit coupling, a narrow gap in r²SCAN+rVV10 of a compound of Sb, Te, Hg or Tl can be too wide as well as too narrow."], "values": {"surface_energy_J_per_m2": 0.41, "ionisation_energy_eV": 4.8, "electron_affinity_eV": 4.57, "ionisation_energy_hse06_eV": 4.9, "electron_affinity_hse06_eV": 4.46, "gap_at_face_eV": 0.23, "tensile_surface_stress_averaged_over_directions_N_per_m": 0.2, "outer_atoms_move_out_from_slab_middle_A": {"Sb": -0.15, "Au": -0.46}}, "structure": {"cell": {"a": 12.053, "b": 4.527, "c": 12.442, "beta": 106}, "sites": [["Au", "8f", 0.1282, 0.2249, 0.1273], ["Sb", "8f", 0.0296, 0.2185, 0.9045], ["Te", "8f", 0.1995, 0.1507, 0.3544]], "relaxed_in": "r²SCAN+rVV10", "starting_structure": "a calculated one from the Open Quantum Materials Database", "slab": {"atoms": 96, "thickness_A": 18.1, "surface_cell": {"a": 12.05, "b": 12.44, "gamma": 106.0}}}, "ground_state": {"method": "r²SCAN+rVV10", "program": "dft", "energy_above_hull_meV_per_atom": 0, "magnetic_order": "none"}, "run_times": {"this_property": ["The learned potential PET-OMat, first guess at the structure, which DFT may not use (12 atoms): 8 s on 4 vCPUs (AMD EPYC).", "The learned potential PET-OMat, screening and relaxations of candidate slabs, 3 runs (at most 128 atoms): from 27 s (1 face) to 4.0 min (16 faces) on 16 vCPUs (AMD EPYC), summing to 5.6 min.", "r²SCAN+rVV10 relaxation in a fixed cell (36 atoms, 8 k-points, cell with vacuum, 7 steps): 5 s on one H100 GPU.", "r²SCAN+rVV10 relaxation in a fixed cell, 2 runs (cell with vacuum, 7 steps): 18 s (12 atoms, 25 k-points) and 3.6 min (60 atoms, 4 k-points) on 16 vCPUs.", "r²SCAN+rVV10 single point, 2 runs (cell with vacuum): 4 s (36 atoms, 15 k-points) and 5 s (60 atoms, 9 k-points) on one H100 GPU.", "r²SCAN+rVV10 single point, 2 runs (12 atoms): 9 s (120 k-points) and 13 s (135 k-points) on 16 vCPUs (AMD EPYC).", "r²SCAN+rVV10 single point, 2 runs (12 atoms): 25 s (147 k-points) and 50 s (49 k-points, cell with vacuum) on 4 vCPUs.", "r²SCAN+rVV10 relaxation in a fixed cell, 6 runs (cell with vacuum): from 19 s (12 atoms, 20 k-points, 7 steps) to 2.4 min (24 atoms, 48 k-points, 11 steps) on 16 vCPUs (AMD EPYC), summing to 7.5 min.", "r²SCAN+rVV10 single point, 8 runs: from 20 s (12 atoms, 108 k-points, cell with vacuum) to 1.8 min (96 atoms, 9 k-points, cell with vacuum) on 16 vCPUs (AMD EPYC), summing to 6.5 min.", "r²SCAN+rVV10 single point, 2 runs (12 atoms, cell with vacuum): 14 s (16 k-points) and 16 s (20 k-points) on 4 vCPUs (AMD EPYC).", "r²SCAN+rVV10 single point with band energies, 3 runs (cell with vacuum): from 55 s (24 atoms, 49 k-points, bands at 26 k-points) to 4.5 min (96 atoms, 9 k-points, bands at 14 k-points) on 16 vCPUs (AMD EPYC), summing to 7.6 min.", "r²SCAN+rVV10 single point with band energies, 2 runs (12 atoms, bands at 1 k-point): 15 s (60 k-points) and 25 s (80 k-points) on 4 vCPUs (AMD EPYC).", "HSE06 single point with band energies, 3 runs (12 atoms, 60 k-points): from 58 s (bands at 17 k-points) to 63 s (bands at 16 k-points) on 16 vCPUs (AMD EPYC), summing to 3.0 min.", "HSE06 single point, 4 runs (cell with vacuum): from 34 s (12 atoms, 16 k-points) to 6.4 min (60 atoms, 4 k-points) on 16 vCPUs (AMD EPYC), summing to 11 min.", "Together these used 12 vCPU-hours and 13 s of an H100.", "These runs were for 4 cuts of its faces together."]}}